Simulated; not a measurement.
{"material": "CaAu2Si2", "space_group": "I4/mmm (139)", "method": "Plane-wave PAW DFT in our DFT code, on a perfect, fully ordered crystal, which may really be disordered, or stable only at another pressure or temperature. The main method, r²SCAN, relaxed it at 0 K within its space group, and searched its primitive cell for a lower electronic or magnetic state. Its Fermi surface is in r²SCAN, PBEsol, LAK (the meta-GGA of Lebeda, Aschebrock and Kümmel), HSE06 and r²SCAN with spin–orbit coupling, all from that structure and any moments, with no further search. Spin–orbit coupling is left out unless it's named. The interpolated bands were cut into sheets at a row of energies, for a thermal mean at 295 K, and Chambers's formula was summed over the electrons' semiclassical orbits on them, without magnetic breakdown. Except in any section on phonons, the scattering isn't calculated. Every state is assumed to have either the same mean free path λ or the same relaxation time, whose size then cancels from the weak-field Hall coefficient.", "definitions": "The Hall tensor R is that of E = (R B) × J, and is negative for electrons. Its mean is a third of its trace. The Hall density is 1/|eR|, from that mean, and counts the carriers only for a single round pocket. ρλ is the resistivity times an equal path, and its mean is that of the mean conductivity. The Hall mobility is the size of the mean R over the mean resistivity, so in an anisotropic metal it mixes directions. It's left out where the anisotropy is extreme, or puts it above the mobility for every choice of axes. The ballistic conductance is per area of the named plane. x lies along a, y in the plane of a and b, and z at right angles to both.", "tests": "Our tests, as shares of a Hall tensor's largest component (or of 0.5e-10 m³/C, if that is more), for assumed scattering: in the main method, finer meshes and sheets moved about 4,000 metals' tensors at 0 K by a median 0.3%, about one in 100 by over 10%, and the worst by 56%. Our own sum over the triangles stands in for the orbits where the usual sheets failed, where ρλ differs over tenfold between directions, or where the tensors at 0 and 295 K lie very far apart. In PBEsol, VASP with BoltzTraP2 repeated 131 cells of up to 8 atoms within a median 2.5% for equal paths and 5% for equal times, though a tenth were over about 20% off, and the worst 73%. The finer settings moved the mean transverse magnetoresistance at 100 T nm by a median 0.3% of itself and up to 20%, where it's over 0.001%. HSE06's k-mesh is twice as coarse as the others', and neither it nor the phonons' meshes were tested.", "lab_check": "Our Hall coefficients missed their lab check, which was fixed beforehand for equal paths. In 15 nonmagnetic compounds at room temperature, two of them silicides and none an aluminide, the main method's differed from the measured ones by a median 59%, with one sign wrong, and 5 of 14 elements' signs were wrong too. For equal times the compounds' differed by 57%, with no sign wrong. With the phonons' own scattering they differed by 39%, with no sign wrong, in the 14 that gave a value. Most of the measurements are of films or were read off figures, and three doubtful ones were left out. Other studies of three of our worst misses, which we looked for only afterwards, differ from those used by up to tenfold and lie nearer to ours, so these figures may overstate our errors up to twofold.", "series": ["Crystals in I4/mmm with 2 Au, 2 Si and 1 X in the primitive cell: Hall coefficients", "Crystals in I4/mmm with 1 Ca, 2 Si and 2 X in the primitive cell: Hall coefficients"], "doubts": ["Some of these results are doubtful; see the notes after them."], "with_the_phonons'_scattering": "Its phonons weren't calculated, so its stability is unchecked too.", "Hall_coefficient_at_295_K_for_assumed_scattering_1e-10_m3_C": {"r²SCAN": {"equal_mean_free_paths": {"field along a": -0.331, "field along c": -0.389, "mean": -0.351}, "equal_relaxation_times": {"field along a": -0.272, "field along c": -0.138, "mean": -0.227}}, "PBEsol": {"equal_mean_free_paths": {"field along a": -0.021, "field along c": -0.746, "mean": -0.263}, "equal_relaxation_times": {"field along a": -0.082, "field along c": -0.172, "mean": -0.112}}, "LAK": {"equal_mean_free_paths": {"field along a": -0.508, "field along c": -0.392, "mean": -0.469}, "equal_relaxation_times": {"field along a": -0.363, "field along c": -0.171, "mean": -0.299}}, "HSE06": {"equal_mean_free_paths": {"field along a": -0.301, "field along c": -0.392, "mean": -0.331}, "equal_relaxation_times": {"field along a": -0.338, "field along c": -0.226, "mean": -0.301}}, "r²SCAN with spin–orbit coupling": {"equal_mean_free_paths": {"field along a": -0.336, "field along c": -0.626, "mean": -0.432}, "equal_relaxation_times": {"field along a": 0.162, "field along c": -0.244, "mean": 0.026}}}, "its_mean_for_equal_paths": {"sign": "All 5 methods with a value have it negative, though they share that assumption.", "range_across_methods_1e-10_m3_C": 0.206, "as_percent_of_their_mean_size": 56.0}, "from_that_mean": {"r²SCAN": {"sign": "as of electrons", "Hall_density_1e22_per_cm3": 17.8, "Hall_density_per_atom": 3.36, "Hall_mobility_for_each_nm_of_path_cm2_V_s": 0.235}, "PBEsol": {"sign": "as of electrons", "Hall_density_1e22_per_cm3": 23.7, "Hall_density_per_atom": 4.47, "Hall_mobility_for_each_nm_of_path_cm2_V_s": 0.177}, "LAK": {"sign": "as of electrons", "Hall_density_1e22_per_cm3": 13.3, "Hall_density_per_atom": 2.51, "Hall_mobility_for_each_nm_of_path_cm2_V_s": 0.313}, "HSE06": {"sign": "as of electrons", "Hall_density_1e22_per_cm3": 18.9, "Hall_density_per_atom": 3.55, "Hall_mobility_for_each_nm_of_path_cm2_V_s": 0.22}, "r²SCAN with spin–orbit coupling": {"sign": "as of electrons", "Hall_density_1e22_per_cm3": 14.4, "Hall_density_per_atom": 2.72, "Hall_mobility_for_each_nm_of_path_cm2_V_s": 0.284}}, "by_band_in_r²SCAN_for_equal_paths": {"about": "The bands near the Fermi level, upwards in energy, but for those with next to no part. Two that a screw axis sticks together on a face of the zone count as one.", "bands": [{"percent_of_the_conductivity": 0.2, "part_of_the_mean_Hall_coefficient_1e-10_m3_C": 0.089}, {"percent_of_the_conductivity": 54.8, "part_of_the_mean_Hall_coefficient_1e-10_m3_C": 1.05}, {"percent_of_the_conductivity": 45.0, "part_of_the_mean_Hall_coefficient_1e-10_m3_C": -1.49}]}, "magnetoresistance": {"about": "The rise of the resistivity in a field, in % and to no finer than 0.001, for equal paths. It depends only on the field times the path. A mean is over fields and currents along x, y and z. These values have no lab check.", "transverse_mean": {"r²SCAN": {"100 T nm": 0.57, "1000 T nm": 19.0}, "PBEsol": {"100 T nm": 0.66, "1000 T nm": 20.0}, "LAK": {"100 T nm": 0.54, "1000 T nm": 19.0}, "HSE06": {"100 T nm": 0.54, "1000 T nm": 19.0}, "r²SCAN with spin–orbit coupling": {"100 T nm": 0.4, "1000 T nm": 18.0}}, "longitudinal_mean": {"r²SCAN": {"100 T nm": 0.25, "1000 T nm": 11.0}, "PBEsol": {"100 T nm": 0.24, "1000 T nm": 10.0}, "LAK": {"100 T nm": 0.25, "1000 T nm": 11.0}, "HSE06": {"100 T nm": 0.25, "1000 T nm": 11.0}, "r²SCAN with spin–orbit coupling": {"100 T nm": 0.19, "1000 T nm": 10.0}}, "in_r²SCAN_at_100_T_nm": {"field along x": {"current along x": 0.23, "current along y": 0.42, "current along z": 1.0}, "field along y": {"current along x": 0.42, "current along y": 0.23, "current along z": 1.0}, "field along z": {"current along x": 0.26, "current along y": 0.26, "current along z": 0.28}}}, "Fermi_surface": {"r²SCAN": {"rho_lambda_1e-16_ohm_m2": {"along a": 16.3, "along c": 12.8, "mean": 14.9}, "mean_speed_1e5_m_s": 9.92, "ballistic_conductance_1e15_S_m2": {"(001)": 0.549, "(100)": 0.485, "(110)": 0.473, "(101)": 0.493, "(111)": 0.476}}, "PBEsol": {"rho_lambda_1e-16_ohm_m2": {"along a": 16.3, "along c": 12.6, "mean": 14.9}, "mean_speed_1e5_m_s": 9.4, "ballistic_conductance_1e15_S_m2": {"(001)": 0.558, "(100)": 0.485, "(110)": 0.475, "(101)": 0.494, "(111)": 0.478}}, "LAK": {"rho_lambda_1e-16_ohm_m2": {"along a": 16.2, "along c": 13.0, "mean": 15.0}, "mean_speed_1e5_m_s": 10.0, "ballistic_conductance_1e15_S_m2": {"(001)": 0.542, "(100)": 0.486, "(110)": 0.473, "(101)": 0.493, "(111)": 0.476}}, "HSE06": {"rho_lambda_1e-16_ohm_m2": {"along a": 16.3, "along c": 13.1, "mean": 15.0}, "mean_speed_1e5_m_s": 11.0, "ballistic_conductance_1e15_S_m2": {"(001)": 0.541, "(100)": 0.484, "(110)": 0.471, "(101)": 0.491, "(111)": 0.474}}, "r²SCAN with spin–orbit coupling": {"rho_lambda_1e-16_ohm_m2": {"along a": 16.3, "along c": 13.5, "mean": 15.2}, "mean_speed_1e5_m_s": 9.56, "ballistic_conductance_1e15_S_m2": {"(001)": 0.522, "(100)": 0.48, "(110)": 0.469, "(101)": 0.487, "(111)": 0.471}}}, "at_0_K": {"Hall_coefficient_1e-10_m3_C": {"r²SCAN": {"equal_mean_free_paths": {"field along a": -0.553, "field along c": -0.425, "mean": -0.511}, "equal_relaxation_times": {"field along a": -0.327, "field along c": -0.154, "mean": -0.27}}}, "largest_change_of_a_component_with_finer_meshes_and_sheets_in_r²SCAN": {"equal_mean_free_paths": {"1e-10_m3_C": 0.001, "percent_of_the_largest_component": 0.1}, "equal_relaxation_times": {"1e-10_m3_C": 0.002, "percent_of_the_largest_component": 0.5}}}, "copper_calculated_likewise": {"Hall_coefficient_at_295_K_1e-10_m3_C": {"with_the_phonons'_scattering": {"r²SCAN": -0.399, "PBEsol": -0.389, "RPBE": -0.477}, "equal_mean_free_paths": {"r²SCAN": -0.357, "PBEsol": -0.358, "LAK": -0.35, "HSE06": -0.375}, "equal_relaxation_times": {"r²SCAN": -0.452, "PBEsol": -0.453, "LAK": -0.444, "HSE06": -0.472}}, "transverse_magnetoresistance_at_100_T_nm_percent": {"r²SCAN": 0.027, "PBEsol": 0.027, "LAK": 0.027, "HSE06": 0.028}}, "structure_in_r²SCAN": {"conventional_cell": {"lengths_A": [4.3293, 4.3293, 10.0562], "angles_deg": [90.0, 90.0, 90.0]}, "primitive_vectors_A": [[-2.1647, 2.1647, 5.0281], [2.1647, -2.1647, 5.0281], [2.1647, 2.1647, -5.0281]], "fractional_sites": [["Ca", 0.0, 0.0, 0.0], ["Au", 0.75, 0.25, 0.5], ["Au", 0.25, 0.75, 0.5], ["Si", 0.3851, 0.3851, 0.0], ["Si", 0.6149, 0.6149, 0.0]]}, "notes_on_the_results": {"doubts": ["In HSE06 the program warned of a possible lower state, with a gap or unpaired spins, though true metals can get that warning too. None was searched for.", "In r²SCAN its bands' parts of the mean Hall coefficient for equal paths nearly cancel, so unequal scattering could change even its sign."]}, "run_times": ["r²SCAN relaxation of the crystal, with a search for lower electronic states, in our DFT code (5 atoms): 338 s on 32 vCPUs (Intel Xeon).", "r²SCAN Fermi sheets at 295 K, with their orbits in a magnetic field, in our DFT code (5 atoms): 222 s on 16 vCPUs (AMD EPYC).", "r²SCAN Fermi sheets at 0 K, with their orbits in a magnetic field, in our DFT code, 2 runs (5 atoms): 27 to 55 s each on 16 vCPUs (AMD EPYC).", "PBEsol Fermi sheets at 295 K, with their orbits in a magnetic field, in our DFT code (5 atoms): 265 s on 16 vCPUs (Intel Xeon).", "LAK Fermi sheets at 295 K, with their orbits in a magnetic field, in our DFT code (5 atoms): 173 s on 16 vCPUs (Intel Xeon).", "HSE06 Fermi sheets at 295 K, with their orbits in a magnetic field, in our DFT code (5 atoms): 123 s on 16 vCPUs (AMD EPYC).", "r²SCAN with spin–orbit coupling Fermi sheets at 295 K, with their orbits in a magnetic field, in our DFT code (5 atoms): 222 s on 16 vCPUs (Intel Xeon)."]}